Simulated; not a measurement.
{"formula": "Sr2CrPt3As4", "space_group": "P-4m2", "property": "magnetic ground state among collinear orders", "method": {"name": "r²SCAN", "program": "dft", "known_error": "On metals of V to Ni other than oxides and halides in our tests, it told rightly whether a magnet has a net moment or is an antiferromagnet in 82 of 96, made strong magnets' net moments 14% too large on average, and gave moments to 13 of 22 that have no magnetic order. Its competing phases and elements may have used any of our builds. Put on one zero, their energies agreed within 0.13 meV per atom in nine of ten, but about one magnetic run in fifty ended in another state."}, "notes": ["The moments are spins alone, and a site's is that within a sphere whose radius is about 0.4 of its atom's shortest bond.", "A label such as As3 counts that element's sites, in the structure's order.", "The values with spin–orbit coupling rest on a further run, with no atom moved and the spins started along c. All the others leave it out.", "r²SCAN puts the magnetic metals Cr, Fe and Co too low in energy beside many of their compounds, so one that has been made can seem unstable, most of all where that element is among its competing phases.", "Plain r²SCAN's moments in the antiferromagnetic metals that we tested were about right where the measured ones are large, but 1 to 2 μB too high where those are about 2 μB or less. Plain r²SCAN also gives moments, small or large, to many metals that have no magnetic order."], "caution": "Some of these results are doubtful; see the notes after them.", "values": {"magnetic_order": "antiferromagnetic", "kind_of_order_is_decided_in_this_method": true, "net_moment_μB_per_formula_unit": 0.0, "site_moments_μB": {"Cr": [3.42, -3.42], "As3": [0.11, -0.11, 0.0]}, "with_spin_orbit": {"sizes_of_spin_moments_μB": {"Cr": 3.42}}, "without_it_on_the_same_k_points": {"sizes_of_spin_moments_μB": {"Cr": 3.42}}, "list_of_orders": [{"order": "the ground state's order (spins opposed in half of the Cr–Cr pairs at 4.43 Å and none at 10.22 Å)", "energy_meV_per_magnetic_atom": -40}, {"order": "spins opposed in half of the Cr–Cr pairs at 4.43 Å and half at 10.22 Å", "energy_meV_per_magnetic_atom": -34}, {"order": "spins opposed in 1/4 of the Cr–Cr pairs at 4.43 Å and all at 10.22 Å", "energy_meV_per_magnetic_atom": -33}, {"order": "spins opposed in half of the Cr–Cr pairs at 4.43 Å and all at 10.22 Å", "energy_meV_per_magnetic_atom": -27}, {"order": "parallel spins", "energy_meV_per_magnetic_atom": 0}, {"order": "spins opposed in all of the Cr–Cr pairs at 4.43 Å and none at 10.22 Å", "energy_meV_per_magnetic_atom": 113}]}, "structure": {"cell": {"a": 4.399, "c": 10.356}, "sites": [["Sr", "2g", 0, 0.5, 0.2555], ["Cr", "1a", 0, 0, 0], ["Pt", "1b", 0.5, 0.5, 0], ["Pt", "2g", 0, 0.5, 0.6187], ["As", "1c", 0.5, 0.5, 0.5], ["As", "1d", 0, 0, 0.5], ["As", "2g", 0, 0.5, 0.863]], "relaxed_in": "r²SCAN", "starting_structure": "a calculated one from the Alexandria database"}, "ground_state": {"method": "r²SCAN", "program": "dft", "energy_above_hull_meV_per_atom": 78}, "notes_on_the_results": {"notes": ["By their coarse meshes of k-points, the list's energies can be several meV off.", "Spins are opposed in half of the Cr–Cr pairs at 4.40 Å and in all at 6.22 Å. The spins form alternating (100) layers, 4.4 Å apart.", "This is the lowest state found from eight collinear starts. The list's distances and energies, per Cr, are from rougher runs with fewer k-points, on the structure relaxed from parallel spins. With the two compared states relaxed and with the full k-points, this state lies 65 meV per Cr below parallel spins. The list leaves out further states, from −18.6 up.", "In its magnetic order, a distortion shifts atoms by up to 0.03 Å, which is averaged out in the structure that is given."]}}